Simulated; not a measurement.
{"formula": "HfCoNi2", "space_group": "P4/mmm", "property": "magnetic ground state among collinear orders", "method": {"name": "r²SCAN", "program": "dft", "known_error": "On metals of V to Ni other than oxides and halides in our tests, it told rightly whether a magnet has a net moment or is an antiferromagnet in 82 of 96, made strong magnets' net moments 14% too large on average, and gave moments to 13 of 22 that have no magnetic order. Its competing phases and elements may have used any of our builds. Put on one zero, their energies agreed within 0.13 meV per atom in nine of ten, but about one magnetic run in fifty ended in another state."}, "notes": ["The moments are spins alone, and a site's is that within a sphere whose radius is about 0.4 of its atom's shortest bond.", "The values with spin–orbit coupling rest on a further run, with no atom moved and the spins started along c. All the others leave it out.", "Moments that are too large can reverse the polarisation's sign, as they do in iron.", "r²SCAN puts the magnetic metals Cr, Fe and Co too low in energy beside many of their compounds, so one that has been made can seem unstable, most of all where that element is among its competing phases.", "In our tests r²SCAN made most magnetic metals' net moments too large, a few by over half. A weak moment can be several times too large, and even a large one may not be real."], "caution": "Some of these results are doubtful; see the notes after them.", "values": {"magnetic_order": "ferromagnetic", "kind_of_order_is_decided_in_this_method": true, "net_moment_μB_per_formula_unit": 0.8, "magnetisation_T": 0.19, "site_moments_μB": {"Hf": -0.13, "Co": 0.86, "Ni": 0.18}, "spin_polarisation_at_fermi_level_percent": -89, "with_spin_orbit": {"sizes_of_spin_moments_μB": {"Co": 0.87, "Ni": 0.18}, "net_spin_moment_μB_per_formula_unit": 0.83}, "without_it_on_the_same_k_points": {"sizes_of_spin_moments_μB": {"Co": 0.87, "Ni": 0.18}, "net_spin_moment_μB_per_formula_unit": 0.81}, "list_of_orders": [{"order": "parallel spins", "energy_meV_per_magnetic_atom": 0}, {"order": "spins opposed in none of the Co–Co pairs at 3.66 Å and half at 3.77 Å", "energy_meV_per_magnetic_atom": 18.7}, {"order": "spins opposed in none of the Co–Co pairs at 3.66 Å and all at 3.77 Å", "energy_meV_per_magnetic_atom": 45}, {"order": "spins opposed in half of the Co–Co pairs at 3.66 Å and all at 3.77 Å", "energy_meV_per_magnetic_atom": 81}, {"order": "spins opposed in all of the Co–Co pairs at 3.66 Å and all at 3.77 Å", "energy_meV_per_magnetic_atom": 103}]}, "structure": {"cell": {"a": 3.655, "c": 3.766}, "sites": [["Hf", "1a", 0, 0, 0], ["Co", "1c", 0.5, 0.5, 0], ["Ni", "2e", 0, 0.5, 0.5]], "relaxed_in": "r²SCAN", "starting_structure": "a calculated one from the Alexandria database"}, "ground_state": {"method": "r²SCAN", "program": "dft", "energy_above_hull_meV_per_atom": 85}, "notes_on_the_results": {"notes": ["By their coarse meshes of k-points, the list's energies can be several meV off.", "The polarisation is averaged over about 0.1 eV, and is negative since it favours the minority spin.", "This is the lowest state found from eight collinear starts. The list's distances and energies, per Co, are from rougher runs with fewer k-points, on the structure relaxed from parallel spins. With the two compared states relaxed and with the full k-points, the best other state of short period (spins opposed in none of the pairs at 3.66 Å and all at 3.77 Å) lies 40 meV per Co higher. An order that turns over less often, as with two layers up and two down, or unevenly, as with one spin in four, lies closer to parallel spins, at +18.0 meV per Co with the full k-points, but isn't counted as the best other state. The list leaves out further states, from +100 up."]}}